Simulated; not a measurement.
{"formula": "MgZrMoO6", "space_group": "P4_2nm", "property": "lattice thermal conductivity", "of": {"temperature_K": 300}, "method": {"name": "harmonic phonons by finite displacements in r²SCAN", "program": "Our DFT code for the forces and phonopy 4.13 for the interpolation, with our own scripts for the force constants and sums", "known_error": "In our tests of r²SCAN, 11 of 136 crystals with a measured structure had an imaginary mode, and in 7 crystals whose lowest mode was at 20i to 73i cm⁻¹, VASP's lay within 9 cm⁻¹ of it."}, "notes": ["The remaining notes are on the crystal's structure and ground state.", "The gap in r²SCAN is typically 20 to 30% too narrow, by our tests."], "caution": "Some of these results are doubtful; see the notes after them.", "values": {"conductivity_W_per_m_K": null}, "structure": {"cell": {"a": 4.747, "c": 9.249}, "sites": [["Mg", "2a", 0, 0, 0], ["Zr", "2a", 0, 0, 0.332], ["Mo", "2a", 0, 0, 0.6672], ["O", "4c", 0.1907, 0.1907, 0.5159], ["O", "4c", 0.1907, 0.1907, 0.8224], ["O", "4c", 0.2125, 0.2125, 0.1694]], "relaxed_in": "r²SCAN", "starting_structure": "a calculated one from the Alexandria database"}, "ground_state": {"method": "r²SCAN", "program": "our DFT code", "energy_above_hull_meV_per_atom": 105, "magnetic_order": "none"}, "notes_on_the_results": {"notes": ["No conductivity was calculated, since the Boltzmann equation needs every phonon to be real.", "There are imaginary modes at 4 of the 6 wavevectors that were calculated. The lowest calculated mode is 64i cm⁻¹ at M. It has 57% of its kinetic energy on Zr and 40% on Mo, and moves the atoms mostly perpendicular to c. Zr moves furthest. So the crystal would distort at 0 K, unless zero-point motion prevents it. Heat can make such a structure stable, which harmonic phonons can't show."]}, "run_times": {"this_property": ["Our DFT code, r²SCAN single point (18 atoms, 128 k-points): 27 s on 4 vCPUs (Intel Xeon).", "Our DFT code, r²SCAN single point, 74 runs: from 6 s (18 atoms, 128 k-points) to 40 s (36 atoms, 64 k-points) on 16 vCPUs, summing to 24 min.", "Our DFT code, r²SCAN DFPT permittivity and Born charges with their ground state (18 atoms, 64 k-points, further k-points of its own for the field's response): 13 s on 16 vCPUs (Intel Xeon).", "phonopy, phonon spectrum and thermal properties from given force constants (18 atoms): 5 s on 4 vCPUs (Intel Xeon).", "phonopy, phonon density of states from given force constants (18 atoms): 2 s on 4 vCPUs (Intel Xeon).", "Together these used 6.4 vCPU-hours."]}}